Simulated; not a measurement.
{"formula": "W3Se4S2", "space_group": "P-6m2", "property": "self-trapping of a carrier as a small polaron", "of": {"carrier": "hole"}, "method": {"name": "r²SCAN+rVV10 supercell at one k-point, searched from several distortions in PBEsol, with the carrier's self-interaction avoided by taking its energy from an orbital of the distorted, neutral cell and its forces from a run with a twentieth of it", "program": "VASP 6.6.1, with our DFT code for the permittivities", "known_error": "In 34 cases in oxides and halides, of which only three were free holes, it agreed with measurement on whether a carrier traps itself."}, "notes": ["Only a few of the crystal's bonds and sites were distorted, so a trap elsewhere isn't ruled out.", "The values leave out spin–orbit coupling.", "The remaining notes are on the crystal's structure and ground state.", "With spin–orbit coupling a gap in r²SCAN+rVV10 is usually too narrow, so it needn't be nearer the real one than the gap without."], "caution": "Some of these results are doubtful; see the notes after them.", "structure": {"cell": {"a": 3.253, "c": 20.001}, "sites": [["W", "1a", 0, 0, 0], ["W", "2h", "1/3", "2/3", 0.3197], ["Se", "2g", 0, 0, 0.2356], ["Se", "2g", 0, 0, 0.4038], ["S", "2h", "1/3", "2/3", 0.0768]], "relaxed_in": "r²SCAN+rVV10", "starting_structure": "a calculated one from the Alexandria database"}, "values": {"trapping_energy_eV": 0.0}, "ground_state": {"method": "r²SCAN+rVV10", "program": "our DFT code", "energy_above_hull_meV_per_atom": 21, "magnetic_order": "none"}, "notes_on_the_results": {"notes": ["The perfect crystal gains by a distortion that a defect or a carrier set off in another calculation, so it is probably unstable at 0 K, and these numbers are for the undistorted form.", "The supercell has 81 atoms, and its images lie 9.8 Å apart. In that cell, at one mean-value k-point, away from Γ, VASP relaxed seven starting distortions with PBEsol, in which none bound the hole, and then the likeliest of them with r²SCAN+rVV10. In r²SCAN+rVV10, at that k-point, the undistorted cell's highest filled orbital is 75% on W, 16% on Se and 9% on S, counting only what lies within spheres about the atoms.", "No self-trapped hole was found. From the likeliest starting structure it spread too far to count as localised in both functionals, even when the forces that it exerts on the atoms were artificially increased. So the trapping energy is given as 0. A large polaron, wider than the cell, isn't ruled out.", "A starting distortion around a single atom was calculated for W, Se and S. A lower state may have been missed, since the starting structures covered one of the two sites of Se.", "The remaining notes are on the crystal's structure and ground state.", "At its size, the gap in r²SCAN+rVV10 is typically 20 to 40% too narrow, by our tests, and can be under half the real one."]}, "run_times": {"this_property": ["Our DFT code, r²SCAN single point, 2 runs (9 atoms): 12 s (98 k-points) and 19 s (288 k-points) on 4 vCPUs (AMD EPYC).", "Our DFT code, r²SCAN single point with band energies, 3 runs (9 atoms, 200 k-points): from 18 s (bands at 6 k-points) to 24 s (bands at 79 k-points) on 4 vCPUs (AMD EPYC), summing to 65 s.", "Our DFT code, r²SCAN DFPT Γ-point phonons, permittivity and Born charges with their ground state (9 atoms, 200 k-points, further k-points of its own for the field's response): 65 s on 16 vCPUs (Intel Xeon)."]}}